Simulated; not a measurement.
{"formula": "Rb2CaYbBi2", "space_group": "P-4m2", "property": "band gap under pressure", "method": {"name": "r²SCAN+rVV10, from cells of slightly less and more volume with the shape and atoms relaxed, at 0 K", "program": "dft", "known_error": "In our tests of r²SCAN on nine mostly stiff crystals without moments, the gap's dE/d ln V was on average 1.0 eV from the measured one and its dE/dP 7 meV per GPa, though a soft crystal's error per GPa can be many times that."}, "notes": ["The remaining notes are on the crystal's structure and ground state.", "r²SCAN binds trivalent Yb too weakly, by about 0.6 eV for each Yb atom beyond its usual error, and divalent YbCl₂ by 0.4, in our tests against measurement.", "r²SCAN puts ytterbium's filled 4f states too high, so the real gap may be much wider than r²SCAN's.", "With spin–orbit coupling a gap in r²SCAN+rVV10 is usually too narrow, so it needn't be nearer the real one than the gap without."], "caution": "Some of these results are doubtful; see the notes after them.", "structure": {"cell": {"a": 5.388, "c": 8.619}, "sites": [["Rb", "2g", 0, 0.5, 0.3636], ["Ca", "1a", 0, 0, 0], ["Yb", "1b", 0.5, 0.5, 0], ["Bi", "2g", 0, 0.5, 0.799]], "relaxed_in": "r²SCAN+rVV10", "starting_structure": "a calculated one from the Open Quantum Materials Database"}, "values": {"gap_slope_with_pressure_meV_per_GPa": 57.2, "gap_slope_with_log_volume_eV": -1.08, "least_direct_gap_slope_with_log_volume_eV": -1.14, "hydrostatic_bulk_modulus_GPa": 18.8}, "ground_state": {"method": "r²SCAN+rVV10", "program": "dft", "energy_above_hull_meV_per_atom": 1, "band_gap_eV": 0.12, "band_gap_with_spin_orbit_eV": 0.0, "magnetic_order": "none"}, "notes_on_the_results": {"notes": ["With 1% less and more volume (steps of 0.01 in ln V), and the shape and atoms relaxed, the pressure changes by +0.19 and −0.18 GPa, which is a bulk modulus of 18.8 GPa. Each 1% of volume changes a by 0.34% and c by 0.32%.", "The r²SCAN+rVV10 gap changes by +11 meV when squeezed and by −10 meV when stretched, so dE/d ln V is −1.08 eV and dE/dP is 57.2 meV per GPa.", "The least direct gap changes by +12 meV when squeezed and by −11 meV when stretched, so its dE/d ln V is −1.14 eV and its dE/dP is 60.5 meV per GPa.", "Spin–orbit coupling closes the gap in r²SCAN+rVV10, so these values, which leave it out, may be far off.", "The remaining notes are on the crystal's structure and ground state.", "Spin–orbit coupling takes the ground state's density of states at the Fermi level from 0.00 to 2.65 per eV per atom."]}, "run_times": {"this_property": ["r²SCAN+rVV10 relaxation in a fixed cell, 5 runs (6 atoms, 150 k-points): from 8 s (1 step) to 26 s (3 steps) on 4 vCPUs (AMD EPYC), summing to 87 s.", "r²SCAN+rVV10 single point with band energies, 3 runs (6 atoms, 96 k-points, bands at 80 k-points): 21 s each on 4 vCPUs (AMD EPYC), summing to 63 s.", "Together these used 10 vCPU-minutes."]}}